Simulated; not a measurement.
{"formula": "Fe2Ni2Ir", "space_group": "C2/m", "property": "electric field gradients and quadrupole couplings", "method": {"name": "r²SCAN", "program": "our DFT code", "known_error": "These runs use our DFT code's usual PAW data, as the ground state did."}, "notes": ["The gradients are for atoms at rest. Vzz is the tensor's principal value of largest size. A coupling is the size of eQVzz/h, for the isotope's tabulated quadrupole moment Q (Stone, IAEA, INDC(NDS)-0833, 2021).", "Spin–orbit coupling is left out, which can move the gradients at and beside Ir. In our tests it moved some heavy elements' by next to nothing, and Bi's in Bi₂Se₃ by over half.", "The gradients are those of the magnetic state, whose order, uneven filling of the orbitals or slight distortion can give a site a gradient or an asymmetry that the structure's symmetry forbids. Where it makes a site's atoms differ, the largest is given. An NQR line leaves out the hyperfine field of that order, which would split it.", "The remaining notes are on the crystal's structure and ground state.", "r²SCAN puts the magnetic metals Cr, Fe and Co too low in energy beside many of their compounds, so one that has been made can seem unstable, most of all where that element is among its competing phases.", "The magnetic orders were compared without spin–orbit coupling, which is strong on Ir, and can change which is lowest.", "r²SCAN can give a metal moments that are too large, or that the real one lacks, and can choose the wrong order."], "caution": "Some of these results are doubtful; see the notes after them.", "structure": {"cell": {"a": 7.979, "b": 3.642, "c": 5.697, "beta": 133.29}, "sites": [["Fe", "4i", 0.4096, 0, 0.2119], ["Ni", "4i", 0.197, 0, 0.5945], ["Ir", "2a", 0, 0, 0]], "relaxed_in": "r²SCAN", "starting_structure": "a calculated one from the Alexandria database"}, "values": {"sites": {"Fe": {"Vzz_1e21_V_per_m2": -1.43, "asymmetry": 0.24}, "Ni": {"Vzz_1e21_V_per_m2": -1.69, "asymmetry": 0.63, "isotope": "61Ni", "quadrupole_coupling_size_MHz": 6.62, "highest_NQR_line_MHz": 3.52}, "Ir": {"Vzz_1e21_V_per_m2": -5.13, "asymmetry": 0.54, "Vzz_axis": "towards a neighbouring Fe", "isotope": "191Ir", "quadrupole_coupling_size_MHz": 101, "highest_NQR_line_MHz": 53.1}}}, "ground_state": {"method": "r²SCAN", "program": "our DFT code", "energy_above_hull_meV_per_atom": 76, "magnetic_order": "ferromagnetic"}, "notes_on_the_results": {"notes": ["By Löwdin's projections in our DFT code, Ir's d orbitals hold 8.19 electrons, and dxy + dx²−y² − (dxz + dyz)/2 − dz² is −0.06, with z along the axis of Vzz. These counts move charge from anions to cations, so they compare only between sites with like neighbours, and to about 0.03 electron. A positive imbalance makes Vzz more positive, but uneven p orbitals, which aren't counted, often outweigh it.", "The gradient at Ir is less sure than the known error says.", "The gradient at Ni is less sure than the known error says. In our repeats of gradients over 0.3 × 10²¹ V/m² that passed our other checks, our DFT code's and VASP's sizes differed by over a quarter at 17 of 48 sites of Ni, against 4% of the sites of most other elements.", "At Fe and Ni, a coarser mesh of k-points may change the gradient by up to a quarter, or by 0.04 × 10²¹ V/m² where it is small."]}, "run_times": {"this_property": ["Our DFT code, r²SCAN single point with electric field gradients (5 atoms, 6,912 k-points, spin-polarised): 2.7 min on 16 vCPUs (Intel Xeon).", "Our DFT code, r²SCAN single point with electric field gradients on a coarser k-mesh as a check (5 atoms, 3,072 k-points, spin-polarised): 60 s on 16 vCPUs (Intel Xeon).", "Our DFT code, r²SCAN single point (5 atoms, 1,512 k-points, spin-polarised): 46 s on 16 vCPUs (AMD EPYC).", "Together these used 72 vCPU-minutes."]}}